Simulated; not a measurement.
{"step": "SiHI* → SiH* + I*", "face": "TiSi(210)", "about": "Part of a network of reactions for the thermal atomic layer deposition of TiSi on itself. The slab was cut from the crystal at rev-vdW-DF2's lattice (a = 6.520, b = 3.632, c = 4.994 Å), and is 8.2 Å thick, with its lowest 56% of atoms held and Si outermost. In rev-vdW-DF2 it had the lowest surface energy of 38 endings of 9 low-index faces that aren't polar, each in its smallest cell, at chemical potentials midway between those of the film's equilibria with its two neighbouring solids. In rev-vdW-DF2's tests of this slab with Cl, CO and an adatom, a finer k-mesh than the energies' moved an energy of adsorption by up to 0.005 eV (0.3%), a wider cell (where the site was the same) by 0.006 eV (0.4%), and more held layers by 0.03 eV (1.6%), where the percentages are of those energies' mean size.", "method": "Plane-wave PAW DFT in our DFT code. rev-vdW-DF2 made the structures and vibrations, from starts that learned potentials proposed, and r²SCAN+rVV10, optB88-vdW and RPBE are single points on those structures. optB88-vdW is close kin to rev-vdW-DF2, so their agreement shows little, and RPBE has no dispersion, so it binds large fragments too weakly. A star marks what is adsorbed. Each fragment is alone in its cell on a clean face, where a film that grows is crowded and rough. Energies are electronic, with no zero-point energy unless they say so. The slab is Ti32Si32, with its lowest 36 atoms held, in a cell of 0.97 nm² by 25 Å, with a dipole correction. Its k-mesh is 2×2 shifted for structures and 3×3 shifted for energies, which are extrapolated from a Gaussian smearing of 0.2 eV. Each energy had a search for lower electronic states. rev-vdW-DF2's also tested for a magnet, and the other methods have spin only where it found one. Wavenumbers are with the slab held still, so by the reduced mass the stretch of a bond to one of its atoms is too low, by up to about half where that atom is much the lighter. Reactants and products are each at their lowest found, and apart, from runs that aren't among those timed here. Atoms count as bonded within 1.22 times the sum of their covalent radii plus 0.1 Å, and hollows of different stacking aren't told apart.", "search": "The learned potential PET-MAD began 18 scans and 40 guesses with the bonds half made, and refined the lowest, which it also tried at 24 other places. Another learned potential climbed from 32 copies of the lowest tops. DFT tried 4 of the lowest paths, and a lower one may exist. Moves between sites and conformers are taken to be faster than the step. One calculator jumped between all these structures, which is the likely cause of any warning on its trajectory's energy.", "known_errors": ["Against 15 barriers of small molecules on Ru, Rh, Ir and NiAl, derived from measurements (three are those of functionals that match molecular beams, one of them RPBE), the mean absolute error was 0.41 eV (46% of the mean size) in rev-vdW-DF2, 0.50 (55%) in r²SCAN+rVV10, 0.35 (39%) in optB88-vdW and 0.16 (18%) in RPBE. On average rev-vdW-DF2 put the 7 from the gas 0.56 eV (77%) too low, the 5 splittings on the surface 0.29 eV (31%) too low and the 3 recombinations 0.28 eV (22%) too high. In rev-vdW-DF2, 29 differences between them of over 0.2 eV (0.87 on average) were 58% off, and 86% had the right sign. So rev-vdW-DF2 missed our pass mark (0.2 eV and 25%, with differences under 50% off and 85% right in sign). RPBE met it. Trends between faces are barely tested. No measured case had a halogen, a precursor or a large ligand, or was on Mo or a silicide.", "A random 162 steps were searched again on PET-MAD alone, about three times as hard and from another seed. In rev-vdW-DF2 its top was over 0.1 eV lower (about 14% of a typical barrier) in 24, and that much higher in 11. Only 10 of the lower ones were converged saddles that lead to the products, and those were at most 0.5 eV lower.", "As a test of the program alone, VASP made r²SCAN+rVV10 single points on the same structures for 1099 steps of smaller fragments without spin. Its barriers differed from our DFT code's by a mean 0.004 eV (0.6% of their mean size), and by at most 0.03."], "outcome": "The top is a saddle that was converged on DFT's forces, with a negative curvature along its mode. DFT relaxations from its two sides gave the structures before and after it. Those could stop at 0.05 eV/Å, so either may be a shelf and no true minimum.", "top_above_the_reactants_eV": {"rev-vdW-DF2": 0.24, "r²SCAN+rVV10": 0.27, "optB88-vdW": 0.19, "RPBE": 0.23, "range": "0.08 eV, 34% of their mean size (0.08 eV without RPBE)"}, "reaction_energy_eV": {"rev-vdW-DF2": 0.13, "r²SCAN+rVV10": 0.15, "optB88-vdW": 0.1, "RPBE": 0.17, "range": "0.07 eV, 51% of their mean size (0.05 eV without RPBE)", "signs": "agree"}, "rates": {"about": "By transition-state theory, at kT/h over the highest in free energy of the top and the two sides, with no tunnelling, diffusion or count of equivalent paths. Where two fragments meet, a constant is per site, and is to be multiplied by both coverages. The adsorbate's atoms vibrate harmonically on a rigid slab, with imaginary modes and those under 50 cm⁻¹ raised to that, which understates the entropy of what is loosely bound.", "°C": [200, 300, 400], "forward": {"rev-vdW-DF2_zero_point_change_to_the_top_eV": -0.01, "rev-vdW-DF2_prefactor_over_the_top_at_300_°C_per_s": "3.1e+12", "log10_rate_constant_per_s": {"rev-vdW-DF2": [10.1, 10.5, 10.8], "r²SCAN+rVV10": [9.8, 10.3, 10.6], "optB88-vdW": [10.5, 10.9, 11.2], "RPBE": [10.2, 10.6, 10.9], "range": [0.7, 0.6, 0.6], "range_without_RPBE": [0.7, 0.6, 0.6]}}, "backward": {"rev-vdW-DF2_zero_point_change_to_the_top_eV": 0.0, "rev-vdW-DF2_prefactor_over_the_top_at_300_°C_per_s": "1.9e+12", "log10_rate_constant_per_s": {"rev-vdW-DF2": [11.1, 11.3, 11.5], "r²SCAN+rVV10": [11.0, 11.3, 11.4], "optB88-vdW": [11.3, 11.4, 11.6], "RPBE": [11.7, 11.8, 11.9], "range": [0.7, 0.5, 0.5], "range_without_RPBE": [0.3, 0.1, 0.2]}}}, "in_rev-vdW-DF2": {"apart": {"SiHI*": "Si to 2 Si and 2 Ti; H to 1 Ti; I to 1 Ti", "I*": "I to 2 Ti", "SiH*": "Si to 1 Si and 2 Ti; H to 1 Ti"}, "along_the_path": {"before": {"eV_against_the_top_on_the_structures_mesh": 0.0, "parting_Si1–I3_Å": 2.99, "bonded": "Si to 1 Si and 2 Ti; H to 1 Ti; I to 1 Ti"}, "top": {"eV_against_the_top_on_the_structures_mesh": 0.0, "parting_Si1–I3_Å": 3.14, "bonded": "Si to 1 Si and 2 Ti; H to 1 Ti; I to 1 Ti"}, "after": {"eV_against_the_top_on_the_structures_mesh": -0.02, "parting_Si1–I3_Å": 3.88, "bonded": "Si to 2 Si and 2 Ti; H to 1 Ti; I to 1 Ti"}}, "at_the_top": {"bonds_to_the_slab_Å": {"Si1–Si(s)": [2.43], "Si1–Ti(s)": [2.63, 2.69], "H2–Ti(s)": [1.94], "I3–Ti(s)": [2.77]}, "own_bonds_Å": {"Si1–H2": 1.58, "Si1–I3": 3.14}, "bader_charge_e": -0.61, "bader_charges_e": {"Si1": 0.46, "H2": -0.64, "I3": -0.43}, "work_function_eV": {"clean": 4.59, "with_it": 4.9}, "d_band_centre_of_the_bonded_atoms_when_clean_eV": 1.03, "largest_move_of_a_slab_atom_Å": 0.23, "wavenumbers_cm-1": "20 34 77 116 188 250 512 1032 1640", "structure_Å": "Si1 0.00 0.00 1.48; H2 -0.11 1.53 1.12; I3 2.72 1.19 2.51; Ti(s) 0.05 1.39 -0.81; Ti(s) -0.53 -1.78 -0.38; Si(s) 1.67 -0.59 -0.18; Ti(s) 3.22 1.55 -0.19"}}, "doubts": ["Some of these results are doubtful; see the notes after them."], "notes_on_the_results": {"doubts": ["On a rigid slab the saddle has no imaginary mode, so its lowest one is left out of the rates."]}, "run_times": ["a search for a fragment's poses with the learned potential PET-MAD (67 atoms): 100 s on 16 vCPUs (AMD EPYC).", "a search for a step's saddles with the learned potential PET-MAD (67 atoms): 305 s on 16 vCPUs (AMD EPYC).", "rev-vdW-DF2 search for a saddle and its ends in our DFT code, with the learned potential PET-MAD choosing the steps, 2 runs (67 atoms): 443 to 634 s each on 16 vCPUs (Intel Xeon).", "rev-vdW-DF2 relaxation of a slab in our DFT code (64 atoms): 52 s on 16 vCPUs (Intel Xeon).", "rev-vdW-DF2 single point on a slab in our DFT code, with a search for lower electronic states, 3 runs (64 to 67 atoms): 60 to 238 s each on 16 vCPUs (AMD EPYC, Intel Xeon).", "r²SCAN+rVV10 single point on a slab in our DFT code, with a search for lower electronic states, 2 runs (64 to 67 atoms): 91 to 346 s each on 16 vCPUs (AMD EPYC, Intel Xeon).", "optB88-vdW single point on a slab in our DFT code, with a search for lower electronic states, 2 runs (64 to 67 atoms): 28 to 72 s each on 16 vCPUs (AMD EPYC, Intel Xeon).", "RPBE single point on a slab in our DFT code, with a search for lower electronic states, 2 runs (64 to 67 atoms): 32 to 33 s each on 16 vCPUs (Intel Xeon).", "searches for saddles and their ends with a learned potential, and not DFT (67 atoms): 18 s on one shared H100.", "rev-vdW-DF2 force constants of an adsorbate by finite differences in our DFT code (67 atoms): 227 s on 16 vCPUs (Intel Xeon)."]}